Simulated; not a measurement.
{"formula": "PbZrO3", "space_group": "R-3c", "property": "refractive index and optical absorption", "method": {"name": "r²SCAN with spin–orbit coupling, by independent particles, with the shift that would give HSE06's gap without the coupling, and without excitons, local fields or phonons", "program": "dft", "known_error": "In our tests it missed 15 measured gaps of compounds of Tl, Pb or Bi by 0.4 eV on average, mostly too low, and eight refractive indices were 4% too high."}, "notes": ["Each transition is smeared by 0.1 eV, which limits how well an onset is placed.", "The remaining notes are on the crystal's structure and ground state.", "The gap in r²SCAN is typically 20 to 30% too narrow, by our tests.", "With spin–orbit coupling a gap in r²SCAN is usually too narrow, so it needn't be nearer the real one than the gap without."], "caution": "The crystal's structure or ground state is in some doubt; see the notes after the results.", "values": {"refractive_index_at_long_wavelengths": 2.42, "electronic_permittivity": 5.88, "refractive_index_at_589_nm": 2.54, "refractive_index_at_589_nm_by_polarisation": {"across c": 2.55, "along c": 2.51}, "birefringence_at_long_wavelengths": 0.037, "birefringence_at_589_nm": 0.039, "abbe_number": 16, "onset_of_direct_absorption_at_1_per_μm_eV": 3.41, "onset_above_band_gap_eV": 0.0, "onset_of_direct_absorption_at_10_per_μm_eV": 3.8, "direct_absorption_at_589_nm_per_μm": 0, "efficiency_of_an_ideal_solar_cell_0.5_μm_thick_by_direct_absorption_percent": 1.6}, "measured": ["Measured on PbZrO3 (Pbam): electronic permittivity 4.8.", "Measured on PbZrO3 (Pbam): refractive index 2.2 (at 589 nm, greatest principal value).", "Measured on PbZrO3 (Pbam): refractive index 2.16 (at 589 nm, least principal value).", "Measured on PbZrO3 (Pbam): refractive index 2.18 (at 589 nm, middle principal value)."], "structure": {"cell": {"a": 5.864, "c": 14.259}, "sites": [["Pb", "6a", 0, 0, 0.25], ["Zr", "6b", 0, 0, 0], ["O", "18e", 0.4346, 0, 0.25]], "relaxed_in": "r²SCAN", "starting_structure": "a calculated one from the Open Quantum Materials Database"}, "ground_state": {"method": "r²SCAN", "program": "dft", "energy_above_hull_meV_per_atom": 50, "magnetic_order": "none"}, "notes_on_the_results": {"notes": ["Every transition is moved up by 0.58 eV, which without the coupling would make the least direct gap 3.78 eV, as in HSE06. The coupling narrows r²SCAN's least direct gap by 0.37 eV, to 2.83 eV, which the shift makes 3.41 eV. It narrows r²SCAN's band gap by 0.37 eV, and the same change turns the 3.78 eV in HSE06 into 3.41 eV.", "Up to 10 eV, the mean ε₂, smoothed, has peaks of 9.1 at 5.6 eV and 8.6 at 7.1 eV.", "Without the coupling, by the same functional and shift, absorption would reach 1 per μm at 3.78 eV, which is at its band gap of 3.78 eV; the index at 589 nm would be 2.47; the Abbe number would be 19.8; a film's efficiency would be 0.3%.", "The remaining notes are on the crystal's structure and ground state.", "Another structure of this formula, a measured one (COD 2003071) in space group Pbam, lies 16 meV per atom below the crystal."]}, "run_times": {"this_property": ["r²SCAN single point (10 atoms, 4×4×4 k-mesh): 6 s on 4 vCPUs (AMD EPYC).", "HSE06 single point with band energies (10 atoms, 50 k-points, bands at 1 k-point): 9 s on 16 vCPUs (AMD EPYC).", "r²SCAN+SOC single point with band energies (10 atoms, 4×4×4 k-mesh, with a search for the band edges over many further k-points): 6 s on 16 vCPUs (AMD EPYC).", "r²SCAN+SOC single point with independent-particle optics (10 atoms, 108 k-points, 13,500-point k-mesh for the optics, 82 empty bands): 16 min on 32 vCPUs (AMD EPYC).", "r²SCAN single point with independent-particle optics (10 atoms, 108 k-points, 13,500-point k-mesh for the optics, 41 empty bands): 2.9 min on 16 vCPUs (Intel Xeon).", "r²SCAN single point with independent-particle optics (10 atoms, 5×5×5 k-mesh, 41 empty bands): 1.9 min on 4 vCPUs (AMD EPYC).", "Together these used 9.3 vCPU-hours."]}}